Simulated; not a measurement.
{"formula": "La2O2(CO3)", "space_group": "Ama2", "property": "spin–orbit splittings at the band edges", "method": {"name": "r²SCAN with spin–orbit coupling", "program": "dft", "known_error": "In our tests on 11 semiconductors with no atom heavier than tellurium, r²SCAN's split-off energies were typically 5% under the measured ones (in Carrier and Wei, arXiv:cond-mat/0403409), while its gaps are usually too narrow, and its spin splittings have had only one test against measurement (Sakano et al., arXiv:1205.3005)."}, "notes": ["The bands, and so the gap, were made self-consistent with spin–orbit coupling, with no atom moved.", "Coordinates of k are in the reciprocal axes of the conventional cell.", "The remaining notes are on the crystal's structure and ground state.", "The gap in r²SCAN is typically 20 to 30% too narrow, by our tests."], "values": {"r²SCAN_gap_without_the_coupling_eV": 4.37, "r²SCAN_gap_with_the_coupling_eV": 4.36, "valence_top_at": "near k = (0.17, 0, 0.67)", "conduction_bottom_at": "near k = (0, 0, 0.65)", "valence_spin_splitting_meV": 9, "conduction_spin_splitting_meV": 0}, "structure": {"cell": {"a": 16.006, "b": 7.002, "c": 4.115}, "sites": [["La", "8c", 0.0953, 0.1672, 0], ["C", "4b", 0.25, 0.0358, 0.3905], ["O", "4b", 0.25, 0.1223, 0.1177], ["O", "8c", 0.0568, 0.3325, 0.5013], ["O", "8c", 0.179, 0.4941, 0.0213]], "relaxed_in": "r²SCAN", "starting_structure": "a calculated one from the Materials Project"}, "ground_state": {"method": "r²SCAN", "program": "dft", "energy_above_hull_meV_per_atom": 23, "magnetic_order": "none"}, "notes_on_the_results": {"notes": ["Without the coupling, neither edge is a threefold level that lies clear of the other bands, so no split-off energy is given.", "Spins at the valence edge: the band's two branches lie 9.0 meV apart. The edge is a valley away from the k-points at which time reversal makes them meet, so it has no linear coefficient.", "Spins at the conduction edge: the band's two branches lie within 1 meV of each other. The edge is a valley away from the k-points at which time reversal makes them meet, so it has no linear coefficient.", "The remaining notes are on the crystal's structure and ground state.", "The crystal lies 23 meV per atom above another structure of this formula, one from the Materials Project in space group C2/c."]}, "run_times": {"this_property": ["r²SCAN+SOC single point with band energies (16 atoms, 48 k-points, with a search for the band edges over many further k-points): 52 s on 16 vCPUs (AMD EPYC)."]}}